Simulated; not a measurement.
{"formula": "ZnIn2Se2S2", "space_group": "P1", "property": "point defect", "of": {"defect": "Zn vacancy"}, "method": {"name": "DD-RSH-CAM supercell at one k-point, with the atoms held where r²SCAN+rVV10 left them after a search in PBEsol, and corrected for its size", "program": "VASP 6.6.1, with our DFT code for the band gap and the permittivities, and pydefect 0.10.1 for the correction"}, "notes": ["Charges from +4 to −2 were calculated, in a supercell of 49 atoms whose images lie 10.5 Å apart. There, at one mean-value k-point, away from Γ, VASP relaxed 50 defect structures with PBEsol, and then, with r²SCAN+rVV10, the best at each charge that the defect held. A relaxation stops, often at its first step in the second functional, once it is predicted to gain under 4 meV more in the first or 8 meV in the second, and that gain is counted. One that runs out of steps may have up to 50 meV left. The size correction (after Kumagai and Oba) uses a static permittivity of 9.3 to 10.2 by axis.", "The remaining notes are on the crystal's structure and ground state.", "The gap in r²SCAN+rVV10 is typically 20 to 30% too narrow, by our tests."], "caution": "Some of these results are doubtful; see the notes after them.", "values": {"host_band_gap_eV": 2.62, "stable_charges": [3, 2, 0, -1, -2], "further_charges_may_be_stable": true, "transition_levels": [{"charges": "+3/+2", "above_valence_band_eV": 0.11, "below_conduction_band_eV": 2.51}, {"charges": "+2/0", "above_valence_band_eV": 0.56, "below_conduction_band_eV": 2.06}, {"charges": "0/-1", "above_valence_band_eV": 1.23, "below_conduction_band_eV": 1.39}, {"charges": "-1/-2", "above_valence_band_eV": 1.51, "below_conduction_band_eV": 1.11}]}, "structure": {"cell": {"a": 5.554, "b": 5.603, "c": 6.878, "alpha": 113.34, "beta": 113.83, "gamma": 89.97}, "sites": [["Zn", "1a", 0, 0, 0], ["In", "1a", 0.5019, 0.4864, 0.0034], ["In", "1a", 0.7421, 0.2404, 0.5018], ["Se", "1a", 0.1322, 0.6447, 0.7328], ["Se", "1a", 0.9236, 0.8591, 0.2698], ["S", "1a", 0.3499, 0.3689, 0.2528], ["S", "1a", 0.6189, 0.0925, 0.7507]], "relaxed_in": "r²SCAN+rVV10", "starting_structure": "a calculated one from the Open Quantum Materials Database"}, "ground_state": {"method": "r²SCAN+rVV10", "program": "our DFT code", "energy_above_hull_meV_per_atom": 18, "magnetic_order": "none"}, "notes_on_the_results": {"notes": ["VASP then ran DD-RSH-CAM on eight of the defect's structures and on the perfect cell, with the atoms held. Those are the states that were stable in r²SCAN or might become so, and the hybrid hasn't tested any other charge. The valence-band top is the perfect cell's highest level, moved by r²SCAN's step from its k-point to the true top, and the gap of 2.6 eV is DD-RSH-CAM's by our DFT code. DD-RSH-CAM's share of exact exchange falls from 100% at short range to 16% at long range, which is the inverse of the crystal's electronic permittivity, and is half way between at 0.4 Å.", "As the Fermi level rises through the gap, the defect's charge goes from +3 to +2, then 0, then −1, then −2. (+3/+2) lies 0.11 eV above the valence-band top and 2.51 eV below the conduction-band bottom. (+2/0) lies 0.56 eV above the valence-band top and 2.06 eV below the conduction-band bottom. It takes more than one electron at once (negative U), and there the charge +1 lies 0.22 eV higher. (0/−1) lies 1.23 eV above the valence-band top and 1.39 eV below the conduction-band bottom. (−1/−2) lies 1.51 eV above the valence-band top and 1.11 eV below the conduction-band bottom.", "Counting from the valence-band top, the study from r²SCAN+rVV10's energies, in HSE06's gap of 2.2 eV, has (+2/0) at 0.14 eV; (0/−1) unsettled at 0.64 eV; (−1/−2) at 1.30 eV. That puts (+2/0) 2.04 eV and (−1/−2) 0.88 eV below HSE06's conduction-band bottom. That study's energy at a charge of −1 isn't plain r²SCAN's, whose self-interaction tends to spread a carrier. The trapped hole's energy is taken from its orbital, as calculated in the same structure without that carrier.", "At a charge of −2, its 2 nearest S (at first 2.34 Å away) move about 0.05 Å inwards, and its 2 nearest Se (at first 2.46 Å away) move about 0.15 Å inwards. At a charge of −1, with one unpaired electron and 86% of the atoms' spin on two Se, its 2 nearest S (at first 2.34 Å away) move by under 0.05 Å on average, and its 2 nearest Se (at first 2.46 Å away) move by 0.1 to 0.6 Å inwards. At a charge of 0, one Se atom nearby moves 1.3 Å towards the site, and then has 1 Se at 2.46 Å and 2 In at 2.77 Å. At a charge of +2, one Se atom nearby moves 3.0 Å, into the empty site, and then has 2 S at 2.38 to 2.55 Å and 1 Se at 2.61 Å. At a charge of +3, with one unpaired electron and 91% of the atoms' spin on two Se and two S, one Se atom nearby moves 2.6 Å, into the empty site, and then has 2 S at 2.32 to 2.36 Å and 1 Se at 2.62 Å.", "At a charge of +3, DD-RSH-CAM leaves a force of 0.8 eV/Å, net of any in the perfect cell, on an atom, so that state might gain up to some tenths of an eV by relaxing. With self-interaction taken out, the study in r²SCAN traps a hole 1.30 eV from the valence-band top, at a charge of −1. Methods can differ by half an eV or more on such a carrier, even on one structure.", "At a charge of 0 or above, the vacancy's holes can bond the anions around it in many ways. So further starting structures brought those anions together, or moved one towards the empty site. The most promising new structures, if any, were also relaxed in r²SCAN+rVV10, and count where it finds them clearly lower. A still lower one isn't ruled out. That near the valence-band top, and at so high a charge, (+3/+2) may not lie in the gap at all, given the error of the correction for the cell's size.", "At a charge of +2 and +3 it has in effect become Se on Zn's site beside a vacancy of Se. No barrier to that change was calculated, so a plain vacancy may persist, with other levels. Only the nearest neighbours are listed, so longer bonds may be left out.", "The study in r²SCAN has these doubts, which the hybrid hasn't tested. With the Fermi level at the valence-band top, In on Zn's site and a distant vacancy of In together cost 1.0 eV less, so there this vacancy may turn into such a pair."], "on_the_method": {"known_error": "This sort of defect wasn't checked systematically, but donors' levels deeper than 0.1 eV were 0.4 eV from measured ones on average, and anion vacancies' 0.2 eV."}}, "run_times": {"this_property": ["Our DFT code, r²SCAN DFPT permittivity and Born charges with their ground state (7 atoms, 96 k-points, 294-point k-mesh for the density and further k-points of its own for the field's response): 67 s on 16 vCPUs (AMD EPYC).", "Our DFT code, RPA@r²SCAN dielectric matrix at one q-point with its ground state (7 atoms, 4 k-points, 736 empty bands, 150 eV screening cutoff): 31 s on 16 vCPUs (Intel Xeon).", "Our DFT code, DD-RSH-CAM single point (7 atoms, 4×4×4 k-mesh): 70 s on 16 vCPUs (Intel Xeon).", "Our DFT code, r²SCAN single point (7 atoms, 4×4×4 k-mesh): 13 s on 4 vCPUs (AMD EPYC).", "Our DFT code, r²SCAN single point (7 atoms, 294 k-points): 16 s on 16 vCPUs (AMD EPYC).", "Our DFT code, r²SCAN single point with band energies (7 atoms, 4×4×4 k-mesh, bands at 202 k-points): 14 s on 16 vCPUs (AMD EPYC).", "Our DFT code, r²SCAN single point with band energies (7 atoms, 4×4×4 k-mesh, bands at 7 k-points): 12 s on 4 vCPUs (AMD EPYC).", "Our DFT code, HSE06 single point (7 atoms, 4×4×4 k-mesh): 50 s on 16 vCPUs (AMD EPYC).", "Our DFT code, r²SCAN single point with band energies (7 atoms, 150 k-points, bands at 4 k-points): 27 s on 4 vCPUs (Intel Xeon).", "Our DFT code, r²SCAN DFPT Γ-point phonons, permittivity and Born charges with their ground state (7 atoms, 96 k-points, 294-point k-mesh for the density and further k-points of its own for the field's response): 85 s on 16 vCPUs (AMD EPYC).", "pydefect, finite-size charge corrections, 59 runs: 2 to 5 s each on 4 vCPUs, summing to 2.3 min.", "Its runs, timed or not, include those on the perfect crystal, and the semilocal search for the defect's structures."]}}